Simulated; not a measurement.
{"formula": "Mn2Ir9Zn", "space_group": "P4/mmm", "property": "electric field gradients and quadrupole couplings", "method": {"name": "r²SCAN", "program": "dft", "known_error": "These runs use the DFT code's usual PAW data, as the ground state did."}, "notes": ["The gradients are for atoms at rest. Vzz is the tensor's principal value of largest size. A coupling is the size of eQVzz/h, for the isotope's tabulated quadrupole moment Q (Stone, IAEA, INDC(NDS)-0833, 2021). A site's number counts its element's sites in the structure's order.", "Spin–orbit coupling is left out, which can move the gradients at and beside Ir. In our tests it moved some heavy elements' by next to nothing, and Bi's in Bi₂Se₃ by over half.", "The remaining notes are on the crystal's structure and ground state.", "r²SCAN can give a metal moments that are too large, or that the real one lacks, and can choose the wrong order."], "caution": "Some of these results are doubtful; see the notes after them.", "values": {"sites": {"Mn": {"Vzz_1e21_V_per_m2": -0.89, "asymmetry": 0.54, "isotope": "55Mn", "quadrupole_coupling_size_MHz": 7.08, "highest_NQR_line_MHz": 2.02}, "Ir1": {"Vzz_1e21_V_per_m2": -7.9, "asymmetry": 0.04, "Vzz_axis": "along c", "isotope": "191Ir", "quadrupole_coupling_size_MHz": 156, "highest_NQR_line_MHz": 77.9}, "Ir2": {"Vzz_1e21_V_per_m2": -6.3, "asymmetry": 0.32, "Vzz_axis": "at right angles to c", "isotope": "191Ir", "quadrupole_coupling_size_MHz": 124, "highest_NQR_line_MHz": 63.2}, "Ir3": {"Vzz_1e21_V_per_m2": -3.03, "asymmetry": 0.25, "Vzz_axis": "along c", "isotope": "191Ir", "quadrupole_coupling_size_MHz": 59.8, "highest_NQR_line_MHz": 30.2}, "Ir4": {"Vzz_1e21_V_per_m2": -7.13, "asymmetry": 0.2, "Vzz_axis": "at right angles to c", "isotope": "191Ir", "quadrupole_coupling_size_MHz": 141, "highest_NQR_line_MHz": 70.8}, "Zn": {"Vzz_1e21_V_per_m2": 0.84, "asymmetry": 0.03, "isotope": "67Zn", "quadrupole_coupling_size_MHz": 2.49, "highest_NQR_line_MHz": 0.746}}}, "structure": {"cell": {"a": 3.829, "c": 11.428}, "sites": [["Mn", "2g", 0, 0, 0.3315], ["Ir", "1c", 0.5, 0.5, 0], ["Ir", "2e", 0, 0.5, 0.5], ["Ir", "2h", 0.5, 0.5, 0.3346], ["Ir", "4i", 0, 0.5, 0.1695], ["Zn", "1a", 0, 0, 0]], "relaxed_in": "r²SCAN", "starting_structure": "a calculated one from the Alexandria database"}, "ground_state": {"method": "r²SCAN", "program": "dft", "energy_above_hull_meV_per_atom": 78, "magnetic_order": "antiferromagnetic"}, "notes_on_the_results": {"notes": ["At Ir3, a coarser mesh of k-points changes the gradient by 15%.", "By Löwdin's projections in the DFT code, Ir1's d orbitals hold 8.06 electrons, and dxy + dx²−y² − (dxz + dyz)/2 − dz² is +0.15, with z along the axis of Vzz; Ir2's d orbitals hold 7.95 electrons, and dxy + dx²−y² − (dxz + dyz)/2 − dz² is +0.11, with z along the axis of Vzz; Ir4's d orbitals hold 8.00 electrons, and dxy + dx²−y² − (dxz + dyz)/2 − dz² is +0.12, with z along the axis of Vzz. These counts move charge from anions to cations, so they compare only between sites with like neighbours, and to about 0.03 electron. A positive imbalance makes Vzz more positive, but uneven p orbitals, which aren't counted, often outweigh it.", "The gradient at Ir1, Ir2, Ir3 and Ir4 is less sure than the known error says.", "At Mn and Zn, a coarser mesh of k-points may change the gradient by up to a quarter, or by 0.04 × 10²¹ V/m² where it is small.", "The gradients are those of the magnetic state, whose order, uneven filling of the orbitals or slight distortion can give a site a gradient or an asymmetry that the structure's symmetry forbids. Where it makes a site's atoms differ, the largest is given. Vzz runs from −6.30 to −2.37 at Ir2. An NQR line leaves out the hyperfine field of that order, which would split it.", "The remaining notes are on the crystal's structure and ground state.", "In its magnetic order, a distortion strains the crystal by up to 0.3%, which is averaged out in the structure that is given."]}, "run_times": {"this_property": ["r²SCAN single point with electric field gradients (24 atoms, 528 k-points, spin-polarised): 2.6 min on 16 vCPUs (Intel Xeon).", "r²SCAN single point with electric field gradients on a coarser k-mesh as a check (24 atoms, 270 k-points, spin-polarised): 94 s on 16 vCPUs (Intel Xeon).", "r²SCAN single point (24 atoms, 300 k-points, spin-polarised): 60 s on 16 vCPUs (AMD EPYC).", "Together these used 83 vCPU-minutes."]}}